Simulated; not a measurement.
{"property": "binding energies and charge levels of a defect pair", "host": "fluorite CaF₂", "formula": "CaF2", "space_group": "Fm-3m", "defect": "O on a site of F next to a vacancy of F", "symbol": "O_F–v_F", "method": "The defects' values and the gaps are calculated by DFT, and not measured. The main ones are the hybrid HSE06's, with PBE0's and r²SCAN's beside them where those were obtained. The program is the DFT code (and for some runs version 0.2.0), a plane-wave PAW code, at 420 eV, with one mean-value k-point in each supercell. In every functional the cell is held at r²SCAN's lattice, and the host's sites and the distances between them are r²SCAN's. At each charge r²SCAN relaxed many starts in the small cell (sites, bonds made or broken, spins and random moves), and the best of those in the main cell. HSE06 then relaxed the best few at the charges that might be stable, with further starts where a carrier might settle on one atom. PBE0, whose gap is wider, relaxed HSE06's lowest states again. Charged cells have Kumagai and Oba's correction (Phys. Rev. B 89, 195205), by our own code, with the static permittivity. Band edges are the perfect crystal's in the same functional, a hybrid's from a coarse mesh plus r²SCAN's change to a fine one, and they aren't shifted to the measured gap. As a check of the size, r²SCAN's lowest structures were relaxed again in the large cell. There is no spin–orbit coupling, dispersion term or vibrational energy. Each run's spin is collinear and fixed. Open shells with no net spin were tried only on dangling bonds in a covalent crystal, or where some moments had turned over by themselves. Holes on separate anions were mostly tried only with parallel spins, so their net spin is undecided.", "known_error": "Against 60 measured levels of pairs, most of them in Si and none a deep one in an oxide, this method's HSE06 missed by 0.09 eV on average and by at most 0.42, so close levels or spins may be in the wrong order, and 14 of the 60 came out metastable or at or beyond a band's edge. Against 18 measured binding energies HSE06 missed by 0.21 eV on average and by at most 0.74, nearly always binding too strongly. Other functionals' values weren't checked against measurements. Levels in wide-gap oxides and nitrides are probably less sure, since they move with the share of exact exchange. The large cell moved about 95% of r²SCAN's levels and bindings by 0.09 eV or less, though it tends to move a layered host's further. Searching 61 defects again, with three times the random moves, found a lower state in HSE06 for 5 of them, by 0.2 to 0.5 eV, and at 7 of 183 stable charges.", "definitions": "The two parts are nearest neighbours of their kinds of site, and an interstitial lies beside its partner or on an atom beside it. A binding energy is the separate parts' energy less the pair's, so it's positive where they attract. At a fixed charge the parts share it in the cheapest way that their counted states allow, which may leave a hole (h⁺) or an electron (e⁻) to the crystal. At a given Fermi level each has its own stable charge, and electrons come and go at that level. A neutral defect is the lowest of its neutral state and its charged ones with their carriers given to the crystal, at the band's edge or self-trapped. Each charge has the lowest sites, shape and spin that were found for it, so a level may join states on unlike sites. Levels are thermodynamic. Stable charges, structures and unlabelled values are HSE06's. A level at or just beyond an edge is of a localised state, and may lie inside the real gap, above all where HSE06's is too narrow. Another functional's values are for the same charges, from its own valence band, and may lie outside its own gap. They're left out where no such state was obtained in it, or its lowest isn't counted. A state isn't counted if a carrier has over 30% of its weight spread on the far half of the atoms, so shallow, hydrogen-like levels are missing, and such a donor or acceptor shows as charged across the gap. Nor is one in which the host breaks down at an extreme charge, by joining its anions with more holes than the parts bring or by further atoms leaving their sites, though most that have a milder charge's shape do count, as do most pairs with v_O at +2. Such states weren't searched in full. A state's energy is its cell's less the perfect cell's, with its electrons exchanged at the valence band's top and no reservoir for its atoms. Its nearest atoms are in Å from its middle. An atom's moment is the spin in its share of the cell, which can be a neighbour's dangling bond's. A small v is a vacancy.", "notes_with_values_in_HSE06_unless_they_name_another_method": ["Some of these results are doubtful; see the notes after them."], "band_gap_eV": {"HSE06": 9.45, "PBE0": 10.22, "r2SCAN": 8.03}, "binding_energies": {"at_fixed_charge": [{"reaction": "O_F(+1) + v_F(+1) → O_F–v_F(+2)", "binding_eV": {"HSE06": -0.36, "PBE0": -0.36, "r2SCAN": -0.39, "r2SCAN_in_the_large_cell": -0.4}}, {"reaction": "O_F(0) + v_F(+1) → O_F–v_F(+1)", "binding_eV": {"HSE06": 0.18, "PBE0": 0.18, "r2SCAN": 0.17, "r2SCAN_in_the_large_cell": 0.17}}, {"reaction": "O_F(-1) + v_F(+1) → O_F–v_F(0)", "binding_eV": {"HSE06": 0.66, "PBE0": 0.66, "r2SCAN": 0.68, "r2SCAN_in_the_large_cell": 0.68}}, {"reaction": "O_F(-1) + v_F(0) → O_F–v_F(-1)", "binding_eV": {"HSE06": 0.06, "PBE0": 0.06, "r2SCAN": 0.06, "r2SCAN_in_the_large_cell": 0.06}}, {"reaction": "O_F(-1) + v_F(-1) → O_F–v_F(-2)", "binding_eV": {"HSE06": -0.59, "PBE0": -0.59, "r2SCAN": -0.58, "r2SCAN_in_the_large_cell": -0.58}}], "by_fermi_level_in_HSE06": [{"fermi_level": "the host's own trapped hole's", "reaction": "O_F(+2) + v_F(+1) + e⁻ → O_F–v_F(+2)", "binding_eV": {"HSE06": -0.83}}, {"fermi_level": "mid-gap", "reaction": "O_F(-1) + v_F(+1) → O_F–v_F(0)", "binding_eV": {"HSE06": 0.66}}, {"fermi_level": "the conduction band's bottom", "reaction": "O_F(-1) + v_F(-1) → O_F–v_F(-2)", "binding_eV": {"HSE06": -0.59}}], "between_neutral_defects_in_HSE06": {"binding_eV": {"HSE06": 4.13}, "with_their_carriers_in_the_crystal": []}, "further_apart_in_r2SCAN": {"charge": 0, "about": "Some pairings beyond nearest neighbours, on the nearest pair's kinds of site, each relaxed once at its spin, with no search. A negative energy means that it's bound more strongly.", "pairings": [{"sites_apart_Å": 3.85, "energy_above_the_nearest_pair_eV": {"r2SCAN": 0.18}}, {"sites_apart_Å": 4.71, "energy_above_the_nearest_pair_eV": {"r2SCAN": 0.17}}, {"sites_apart_Å": 4.71, "energy_above_the_nearest_pair_eV": {"r2SCAN": 0.18}}, {"sites_apart_Å": 4.71, "energy_above_the_nearest_pair_eV": {"r2SCAN": 0.19}}, {"sites_apart_Å": 4.71, "energy_above_the_nearest_pair_eV": {"r2SCAN": 0.21}}]}}, "stable_charges_in_HSE06": [2, 1, 0, -1, -2], "charge_transition_levels": [{"transition": "(+2/+1)", "above_valence_band_eV": {"HSE06": 1.64, "PBE0": 2.03, "r2SCAN": 0.41, "r2SCAN_in_the_large_cell": 0.4}, "below_conduction_band_in_HSE06_eV": 7.81}, {"transition": "(+1/0)", "above_valence_band_eV": {"HSE06": 3.71, "PBE0": 4.12, "r2SCAN": 2.56, "r2SCAN_in_the_large_cell": 2.56}, "below_conduction_band_in_HSE06_eV": 5.74}, {"transition": "(0/-1)", "above_valence_band_eV": {"HSE06": 8.27, "PBE0": 8.66, "r2SCAN": 7.09, "r2SCAN_in_the_large_cell": 7.07}, "below_conduction_band_in_HSE06_eV": 1.19}, {"transition": "(-1/-2)", "above_valence_band_eV": {"HSE06": 9.2, "PBE0": 9.61, "r2SCAN": 8.14, "r2SCAN_in_the_large_cell": 8.14}, "below_conduction_band_in_HSE06_eV": 0.25}], "parts_alone": {"O_F": {"stable_charges_in_HSE06": [2, 1, 0, -1], "charge_transition_levels": [{"transition": "(+2/+1)", "above_valence_band_eV": {"HSE06": 0.86, "PBE0": 1.25, "r2SCAN": -0.09, "r2SCAN_in_the_large_cell": -0.06}, "below_conduction_band_in_HSE06_eV": 8.59}, {"transition": "(+1/0)", "above_valence_band_eV": {"HSE06": 2.19, "PBE0": 2.58, "r2SCAN": 0.97, "r2SCAN_in_the_large_cell": 0.96}, "below_conduction_band_in_HSE06_eV": 7.27}, {"transition": "(0/-1)", "above_valence_band_eV": {"HSE06": 4.19, "PBE0": 4.6, "r2SCAN": 3.07, "r2SCAN_in_the_large_cell": 3.07}, "below_conduction_band_in_HSE06_eV": 5.26}]}, "v_F": {"stable_charges_in_HSE06": [1, 0, -1], "charge_transition_levels": [{"transition": "(+1/0)", "above_valence_band_eV": {"HSE06": 7.66, "PBE0": 8.06, "r2SCAN": 6.46, "r2SCAN_in_the_large_cell": 6.45}, "below_conduction_band_in_HSE06_eV": 1.79}, {"transition": "(0/-1)", "above_valence_band_eV": {"HSE06": 8.55, "PBE0": 8.96, "r2SCAN": 7.5, "r2SCAN_in_the_large_cell": 7.5}, "below_conduction_band_in_HSE06_eV": 0.9}]}}, "states": [{"method": "HSE06", "charge": 2, "stable_for_fermi_levels_eV": [0.0, 1.64], "net_spin_μB": 0, "structure": "One F lies between the sites, with 1 O at 1.46 Å, 2 Ca at 2.29 to 2.30 Å and 3 F at 2.71 to 2.85 Å. One O lies 0.54 Å from a 4-fold site of F, with 1 F at 1.46 Å and 3 Ca at 2.34 to 2.60 Å. A 4-fold site of F is empty, 2.84 Å from the F and 2.21 Å from the O. A 4-fold site of F is empty, 1.44 Å from the F and 2.84 Å from the O. The two empty sites are 3.85 Å apart. Those two atoms are 1.46 Å apart.", "energy_eV": {"HSE06": 1047.583}, "of_which_Kumagai_Oba_correction_eV": 0.752, "nearest_atoms": ["F -0.21 0.32 -0.65", "O 0.16 -1.06 -0.34", "Ca -1.58 0.32 -2.47", "Ca 1.71 0.42 0.61", "Ca -1.52 -2.52 0.42", "F 0.03 4.12 -0.85", "F 0.03 -0.98 4.25", "F 0.01 -3.47 1.86", "Ca -1.42 3.13 0.59", "F -2.47 -0.99 1.82", "Ca -1.42 0.47 3.28", "F -0.01 1.74 -3.37", "Ca 1.48 3.19 -2.34", "F 0.06 1.55 1.75", "Ca 1.49 -2.47 3.34", "F -2.54 1.73 -0.91", "F 2.59 1.81 -0.86", "Ca 1.41 -2.36 -2.22", "F 2.64 -1.02 1.97", "F -0.01 -3.66 -0.87", "F 2.84 -0.94 -0.83", "F -2.68 -1.06 -0.97", "F -0.03 -1.00 -3.45"], "next_state_found": {"method": "HSE06", "higher_by_eV": {"HSE06": 0.16}, "net_spin_μB": 0, "structure": "One O lies between the sites, with 1 F at 1.46 Å and 2 Ca at 2.24 to 2.27 Å. A 4-fold site of F is empty, 1.28 Å from the O. A 4-fold site of F is empty, 3.05 Å from the O. The two empty sites are 3.85 Å apart."}}, {"method": "HSE06", "charge": 1, "stable_for_fermi_levels_eV": [1.64, 3.71], "net_spin_μB": 1, "structure": "One O lies 0.42 Å from a 4-fold site of F, with 4 Ca at 2.30 to 2.65 Å and 4 F at 2.74 to 2.76 Å. A 4-fold site of F is empty, 2.30 Å from the O. Its largest moments, in μB, are 0.95 on O.", "energy_eV": {"HSE06": 1049.223}, "of_which_Kumagai_Oba_correction_eV": 0.163, "nearest_atoms": ["O 0.00 0.00 -1.15", "Ca -1.50 -1.50 -0.28", "Ca 1.51 1.50 -0.27", "F 0.00 -0.01 3.60", "F -0.01 -2.50 1.17", "F 0.01 2.50 1.17", "F 2.51 0.02 1.18", "F -2.51 -0.02 1.16", "Ca -1.45 1.45 2.60", "Ca 1.46 -1.46 2.61", "Ca -1.37 1.36 -2.95", "Ca 1.38 -1.37 -2.94", "F 0.03 2.71 -1.58", "F -0.02 -2.71 -1.58", "F -2.72 -0.03 -1.60", "F 2.72 0.02 -1.58", "F 0.01 -0.01 -4.20"]}, {"method": "HSE06", "charge": 0, "stable_for_fermi_levels_eV": [3.71, 8.27], "net_spin_μB": 0, "structure": "One O lies on a 4-fold site of F, with 4 Ca at 2.20 to 2.28 Å. A 4-fold site of F is empty, 2.55 Å from the O.", "energy_eV": {"HSE06": 1052.935}, "of_which_Kumagai_Oba_correction_eV": 0, "nearest_atoms": ["O 0.00 0.00 -1.28", "Ca -1.38 -1.38 -0.26", "Ca 1.38 1.38 -0.25", "Ca 1.27 -1.27 -2.67", "Ca -1.26 1.27 -2.68", "F 0.00 0.00 3.73", "F 0.01 -2.49 1.29", "F -0.01 2.49 1.29", "F 2.49 -0.01 1.29", "F -2.49 0.01 1.28", "Ca 1.47 -1.47 2.72", "Ca -1.46 1.47 2.73", "F 0.03 2.85 -1.45", "F -2.85 -0.02 -1.47", "F -0.03 -2.85 -1.45", "F 2.85 0.02 -1.45", "F 0.00 0.00 -4.20"]}, {"method": "HSE06", "charge": -1, "stable_for_fermi_levels_eV": [8.27, 9.2], "net_spin_μB": 1, "structure": "One O lies on a 4-fold site of F, with 4 Ca at 2.20 to 2.22 Å and 5 F at 2.83 to 2.85 Å. A 4-fold site of F is empty, 2.67 Å from the O. Its largest moments, in μB, are 0.17 on Ca, 0.17 on Ca, 0.14 on Ca and 0.14 on Ca.", "energy_eV": {"HSE06": 1061.2}, "of_which_Kumagai_Oba_correction_eV": 0.281, "nearest_atoms": ["O 0.00 0.00 -1.34", "Ca 1.30 1.29 -0.11", "Ca -1.30 -1.29 -0.11", "Ca -1.27 1.27 -2.64", "Ca 1.27 -1.27 -2.64", "Ca 1.37 -1.37 2.70", "Ca -1.37 1.37 2.70", "F -0.02 2.70 1.34", "F 2.71 -0.03 1.33", "F -2.71 0.03 1.34", "F 0.02 -2.71 1.34", "F 0.00 0.00 4.08", "F 0.00 -2.83 -1.38", "F 0.01 2.84 -1.39", "F -2.84 0.00 -1.38", "F 2.84 0.00 -1.39", "F 0.00 0.00 -4.19"]}, {"method": "HSE06", "charge": -2, "stable_for_fermi_levels_eV": [9.2, 9.45], "net_spin_μB": 0, "structure": "One O lies on a 4-fold site of F, with 4 Ca at 2.18 to 2.22 Å and 1 F at 2.81 Å. A 4-fold site of F is empty, 2.76 Å from the O.", "energy_eV": {"HSE06": 1070.397}, "of_which_Kumagai_Oba_correction_eV": 1.007, "nearest_atoms": ["O 0.00 0.00 -1.38", "Ca -1.28 1.28 -2.60", "Ca 1.28 -1.28 -2.61", "Ca -1.24 -1.23 -0.02", "Ca 1.24 1.23 -0.02", "Ca 1.31 -1.31 2.68", "Ca -1.31 1.31 2.69", "F 0.00 0.01 -4.19", "F -0.04 2.83 1.38", "F 0.04 -2.83 1.38", "F 2.83 -0.04 1.37", "F -2.83 0.05 1.39", "F 0.02 -2.84 -1.34", "F -0.01 2.84 -1.35", "F 2.84 -0.02 -1.35", "F -2.84 0.02 -1.33", "F 0.00 0.00 4.25"]}, {"method": "HSE06", "charge": -3, "stable_for_fermi_levels_eV": null, "net_spin_μB": 1, "structure": "One O lies on a 4-fold site of F, with 4 Ca at 2.18 to 2.24 Å and 1 F at 2.82 Å. A 4-fold site of F is empty, 2.74 Å from the O. Its largest moments, in μB, are 0.12 on Ca and 0.12 on Ca.", "energy_eV": {"HSE06": 1080.886}, "of_which_Kumagai_Oba_correction_eV": 2.036}], "search": {"charges_tried": [-4, -3, -2, -1, 0, 1, 2, 3, 4], "r2SCAN_relaxations_in_the_small_cell": 374, "r2SCAN_relaxations_in_the_main_cell": 48, "HSE06_relaxations": 17}, "host_crystal": {"lattice": "relaxed in r²SCAN", "primitive_cell_Å": ["2.7193 -2.7193 0.0000", "-2.7193 0.0000 -2.7193", "2.7193 2.7193 0.0000"], "atoms_Å": ["Ca 0.0000 0.0000 0.0000", "F 1.3596 -1.3596 -1.3596", "F 1.3596 1.3596 -1.3596"], "static_permittivity_in_r2SCAN_xx_yy_zz": [7.2, 7.2, 7.2], "supercells": {"small": {"atoms": 72, "nearest_image_Å": 10.2}, "main": {"atoms": 120, "nearest_image_Å": 12.8, "matrix": [[-4, -3, -1], [-2, 2, 1], [-2, -3, -4]], "k_point": [0.23, -0.23, 0.25]}, "large": {"atoms": 240, "nearest_image_Å": 16.3}}}, "notes_on_the_results": {"notes_with_values_in_HSE06_unless_they_name_another_method": ["O_F–v_F(+2) has more of the host's atoms off their sites than at 0, so its further carriers may be held by the rearranged host as much as by the defect.", "O_F(+2) has more of the host's atoms off their sites than at -1, so its further carriers may be held by the rearranged host as much as by the defect.", "O_F(+1) has more of the host's atoms off their sites than at -1, so its further carriers may be held by the rearranged host as much as by the defect.", "In HSE06 the host traps a hole by itself, 0.40 eV from the band's edge, so a further one that a defect holds no more than 0.05 eV deeper isn't counted."]}, "run_times": ["search of many r²SCAN relaxations, four at a time, in the small cell, 12 runs (71 to 72 atoms): 656 to 1,277 s each on 16 vCPUs (AMD EPYC).", "r²SCAN relaxation, in the main cell, 54 runs: 36 to 246 s each on 8 vCPUs (AMD EPYC, Intel Xeon).", "HSE06 band edges, in the primitive cell (3 atoms): 7 s on 32 vCPUs (AMD EPYC).", "r²SCAN band edges, in the primitive cell, 2 runs (3 atoms): 5 to 17 s each on 32 vCPUs (AMD EPYC).", "HSE06 relaxation, in the main cell, 18 runs: 5 to 17 s each on one H100.", "r²SCAN relaxation, in the large cell, 7 runs: 4 to 10 s each on one H100.", "PBE0 relaxation, in the main cell, 7 runs: 5 to 8 s each on one H100.", "PBE0 band edges, in the primitive cell (3 atoms): 6 s on 32 vCPUs (AMD EPYC)."]}